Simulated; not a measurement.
{"formula": "Ba2CuO2F2", "space_group": "I4/mmm", "property": "band gap and magnetic moments under pressure", "method": {"name": "r²SCAN, from cells of slightly less and more volume with the shape and atoms relaxed, at 0 K", "program": "dft", "known_error": "In our tests of r²SCAN on nine mostly stiff crystals without moments, the gap's dE/d ln V was on average 1.0 eV from the measured one and its dE/dP 7 meV per GPa, though a soft crystal's error per GPa can be many times that, and those tests say nothing of a magnet's slopes."}, "notes": ["The remaining notes are on the crystal's structure and ground state.", "r²SCAN can choose the wrong magnetic order, or give one to a crystal that really has none."], "caution": "Some of these results are doubtful; see the notes after them.", "values": {"gap_slope_with_pressure_meV_per_GPa": 4.6, "gap_slope_with_log_volume_eV": -0.4, "least_direct_gap_slope_with_log_volume_eV": -0.58, "log_moment_slope_with_log_volume": 0.14, "hydrostatic_bulk_modulus_GPa": 87.4}, "structure": {"cell": {"a": 3.916, "c": 14.592}, "sites": [["Ba", "4e", 0, 0, 0.3716], ["Cu", "2a", 0, 0, 0], ["O", "4c", 0, 0.5, 0], ["F", "4e", 0, 0, 0.1842]], "relaxed_in": "r²SCAN", "starting_structure": "a calculated one from the Open Quantum Materials Database"}, "ground_state": {"method": "r²SCAN", "program": "dft", "energy_above_hull_meV_per_atom": 7, "band_gap_eV": 0.46, "magnetic_order": "antiferromagnetic"}, "notes_on_the_results": {"notes": ["With 2% less and more volume (steps of 0.02 in ln V), and the shape and atoms relaxed, in the same magnetic order, the pressure changes by +1.83 and −1.66 GPa, which is a bulk modulus of 87.4 GPa. Each 1% of volume changes a by 0.28% and c by 0.44%.", "The r²SCAN gap changes by +8 meV when squeezed and by −8 meV when stretched, so dE/d ln V is −0.40 eV and dE/dP is 4.6 meV per GPa.", "The least direct gap changes by +11 meV when squeezed and by −12 meV when stretched, so its dE/d ln V is −0.58 eV and its dE/dP is 6.6 meV per GPa.", "The integral of the spin density's size, which is 0.10 μB per atom, changes by −0.29% when squeezed and by +0.27% when stretched, so d ln m/d ln V is 0.14.", "A slope of under 1 eV in the volume is within the method's error, so even its sign is unsure.", "The remaining notes are on the crystal's structure and ground state.", "Without a U, the gap in r²SCAN of a compound with moments on an open d shell can be several times too narrow."]}, "run_times": {"this_property": ["r²SCAN relaxation in a fixed cell, 6 runs (14 atoms, 200 k-points, spin-polarised): from 10 s (1 step) to 29 s (4 steps) on 16 vCPUs (AMD EPYC), summing to 2.1 min.", "r²SCAN single point with band energies, 3 runs (14 atoms, 200 k-points, bands at 48 k-points, spin-polarised): 12 to 22 s each on 16 vCPUs (AMD EPYC), summing to 51 s.", "Together these used 47 vCPU-minutes."]}}